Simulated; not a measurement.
{"material": "Ge/Si₀.₁₈₇₅Ge₀.₈₁₂₅ on Si₀.₅Ge₀.₅(001)", "family": "junctions of silicon, germanium and tin", "design": {"substrate": "Si0.5Ge0.5", "face": "001", "first": "Ge", "second": "Si0.1875Ge0.8125"}, "junction": "Ge/Si₀.₁₈₇₅Ge₀.₈₁₂₅ on Si₀.₅Ge₀.₅(001)", "substrate": "Si0.5Ge0.5", "face": "001", "method": "VASP. Each layer is strained to the substrate's lattice and relaxed in r²SCAN+rVV10. Its band edges are HSE06's, plus the shift that spin–orbit coupling gives the valence edge in r²SCAN. A superlattice of the two, relaxed in r²SCAN, lines them up. An alloy's conduction edge is the centre of its lowest unfolded valley. Its valence edge comes from the centre of its cell's three top levels, split again by the standard three-band formula, with its parents' calculated splitting under this strain and the cell's own strength of spin–orbit coupling.", "check_against_measurements": {"summary": "Against 19 measured junctions on (001), the barrier for holes missed by 0.10 eV on average, which passed narrowly. Most were measured by only one laboratory each, 17 have pure silicon as one side, and only three differ in tin, by up to 10%. The four barriers for electrons all join silicon to alloys with at most 35% germanium, so those in germanium-rich or tin alloys are unchecked, as are junctions of germanium with its tin alloys, the (110) face and the gaps.", "properties": {"barrier for holes": {"bar": "met", "least_change_taken_as_resolved": "0.2 eV"}, "barrier for electrons": {"bar": "missed, with only four measured junctions against the six needed, though those were 0.05 eV off on average", "least_change_taken_as_resolved": "0.2 eV"}}}, "limits": "The atoms are at rest and the interfaces abrupt. Each layer is taken as coherent and uniform, whether or not it could be grown so. This method's gaps are mostly too small, by up to about 0.3 eV in cubic III–V compounds, 0.5 in cubic II–VI ones and 0.9 in ZnO, so it can close a narrow gap that is really open. Against the centre of the top levels in cells of 256 atoms, in r²SCAN without spin–orbit coupling, an alloy's valence edge was mostly within 0.04 eV, but up to 0.12 too low in alloys of very unlike anions, whose highest, partly localised level lay up to 0.18 above it. The small cell also mixes the valleys, so the conduction edge can lie 0.3 eV above the cell's lowest level, and is then uncertain by about 0.1.", "definition": "A barrier is the step in energy that a carrier meets in passing from the first layer into the second, as the mean of the superlattice's two interfaces. For electrons it is the second layer's conduction edge less the first's, and for holes the first layer's valence edge less the second's.", "barriers_eV": {"HSE06": {"electrons": -0.065, "holes": 0.182}, "HSE06 with spin–orbit coupling": {"electrons": -0.065, "holes": 0.196}}, "alignment_as_calculated": "of type II, with electrons in the second layer and holes in the first, whose edges lie 0.62 eV apart, though its smaller barrier is near enough to zero for the method's error to change the type", "first_layer": {"material": "Ge", "cell": "four atoms", "unstrained_a_by_Vegards_law_A": 5.65, "mean_strain_in_plane_percent": -1.93, "strain_along_growth_axis_percent": 1.45, "mean_tensile_stress_in_plane_GPa": -3.0, "mean_bond_lengths_A": {"Ge–Ge": 2.427}, "band_gap_eV": {"HSE06": 0.778, "HSE06 with spin–orbit coupling": 0.681}, "HSE06_valleys_above_conduction_edge_eV": {"L": [0.0, 0.0, 0.0, 0.0], "Δ": [0.03, 0.03, 0.36], "X": [0.25, 0.25, 0.54], "Γ": [0.27]}, "r2SCAN_splitting_of_top_two_valence_bands_eV": 0.123, "structure_before_relaxing": {"cell_A": [[3.918, 0.0, 0.0], [0.0, 3.918, 0.0], [0.0, 0.0, 5.754]], "symbols": ["Ge", "Ge", "Ge", "Ge"], "positions_A": [[0.0, 0.0, 0.719], [1.959, 0.0, 2.158], [1.959, 1.959, 3.597], [0.0, 1.959, 5.035]]}, "structure_after_relaxing": {"cell_A": [[3.918, 0.0, 0.0], [0.0, 3.918, 0.0], [0.0, 0.0, 5.732]], "symbols": ["Ge", "Ge", "Ge", "Ge"], "positions_A": [[0.0, -0.0, 0.716], [1.959, 0.0, 2.149], [1.959, 1.959, 3.582], [-0.0, 1.959, 5.015]]}}, "second_layer": {"material": "Si0.1875Ge0.8125", "cell": "one special quasirandom structure of 32 atoms", "unstrained_a_by_Vegards_law_A": 5.609, "mean_strain_in_plane_percent": -1.21, "strain_along_growth_axis_percent": 0.76, "mean_tensile_stress_in_plane_GPa": -1.8, "mean_bond_lengths_A": {"Ge–Ge": 2.43, "Si–Ge": 2.392, "Si–Si": 2.352}, "band_gap_eV": {"HSE06": 0.895, "HSE06 with spin–orbit coupling": 0.812}, "HSE06_valleys_above_conduction_edge_eV": {"Δ": [0.0, 0.0, 0.17], "X": [0.12, 0.13, 0.26], "L": [0.12, 0.14, 0.14, 0.13], "Γ": [0.69]}, "splitting_of_top_two_valence_bands_from_its_parents_under_this_strain_eV": 0.088, "small_cells_own_highest_level_above_the_valence_edge_eV": -0.002, "structure_before_relaxing": {"cell_A": [[7.836, 0.0, 0.0], [0.0, 7.836, 0.0], [0.0, 0.0, 11.347]], "symbols": ["Ge", "Ge", "Si", "Ge", "Si", "Ge", "Ge", "Ge", "Ge", "Ge", "Ge", "Ge", "Si", "Ge", "Ge", "Ge", "Ge", "Si", "Ge", "Ge", "Ge", "Ge", "Ge", "Ge", "Ge", "Ge", "Si", "Ge", "Ge", "Si", "Ge", "Ge"], "positions_A": [[0.0, 0.0, 0.709], [1.959, 0.0, 2.128], [1.959, 1.959, 3.546], [0.0, 1.959, 4.964], [0.0, 0.0, 6.383], [1.959, 0.0, 7.801], [1.959, 1.959, 9.22], [0.0, 1.959, 10.638], [0.0, 3.918, 0.709], [1.959, 3.918, 2.128], [1.959, 5.877, 3.546], [0.0, 5.877, 4.964], [0.0, 3.918, 6.383], [1.959, 3.918, 7.801], [1.959, 5.877, 9.22], [0.0, 5.877, 10.638], [3.918, 0.0, 0.709], [5.877, 0.0, 2.128], [5.877, 1.959, 3.546], [3.918, 1.959, 4.964], [3.918, 0.0, 6.383], [5.877, 0.0, 7.801], [5.877, 1.959, 9.22], [3.918, 1.959, 10.638], [3.918, 3.918, 0.709], [5.877, 3.918, 2.128], [5.877, 5.877, 3.546], [3.918, 5.877, 4.964], [3.918, 3.918, 6.383], [5.877, 3.918, 7.801], [5.877, 5.877, 9.22], [3.918, 5.877, 10.638]]}, "structure_after_relaxing": {"cell_A": [[7.836, 0.0, 0.0], [0.0, 7.836, 0.0], [0.0, 0.0, 11.303]], "symbols": ["Ge", "Ge", "Si", "Ge", "Si", "Ge", "Ge", "Ge", "Ge", "Ge", "Ge", "Ge", "Si", "Ge", "Ge", "Ge", "Ge", "Si", "Ge", "Ge", "Ge", "Ge", "Ge", "Ge", "Ge", "Ge", "Si", "Ge", "Ge", "Si", "Ge", "Ge"], "positions_A": [[-0.031, -0.001, 0.736], [1.955, 0.026, 2.148], [1.949, 1.962, 3.551], [0.018, 1.96, 4.969], [-0.001, 0.001, 6.344], [1.93, -0.004, 7.742], [1.951, 1.955, 9.179], [-0.014, 1.957, 10.603], [-0.001, 3.917, 0.717], [1.955, 3.89, 2.148], [1.95, 5.873, 3.55], [-0.034, 5.878, 4.969], [-0.029, 3.919, 6.361], [1.932, 3.922, 7.744], [1.952, 5.881, 9.179], [-0.004, 5.878, 10.602], [3.95, -0.001, 0.737], [5.882, -0.025, 2.149], [5.886, 1.933, 3.524], [3.898, 1.961, 4.922], [3.917, 0.001, 6.345], [5.904, 0.005, 7.741], [5.885, 1.986, 9.148], [3.931, 1.957, 10.592], [3.919, 3.917, 0.718], [5.881, 3.945, 2.149], [5.887, 5.902, 3.525], [3.952, 5.878, 4.922], [3.948, 3.919, 6.361], [5.904, 3.915, 7.742], [5.886, 5.851, 9.148], [3.924, 5.878, 10.591]]}}, "superlattice_before_relaxing": {"cell_A": [[7.836, 0.0, 0.0], [0.0, 7.836, 0.0], [0.0, 0.0, 34.151]], "symbols": ["Ge", "Ge", "Ge", "Ge", "Ge", "Ge", "Ge", "Ge", "Ge", "Ge", "Ge", "Ge", "Ge", "Ge", "Ge", "Ge", "Ge", "Ge", "Ge", "Ge", "Ge", "Ge", "Ge", "Ge", "Ge", "Ge", "Ge", "Ge", "Ge", "Ge", "Ge", "Ge", "Ge", "Ge", "Ge", "Ge", "Ge", "Ge", "Ge", "Ge", "Ge", "Ge", "Ge", "Ge", "Ge", "Ge", "Ge", "Ge", "Ge", "Ge", "Si", "Ge", "Si", "Ge", "Ge", "Ge", "Ge", "Ge", "Ge", "Ge", "Si", "Ge", "Ge", "Ge", "Ge", "Si", "Ge", "Ge", "Ge", "Ge", "Ge", "Ge", "Ge", "Ge", "Si", "Ge", "Ge", "Si", "Ge", "Ge", "Ge", "Ge", "Si", "Ge", "Ge", "Ge", "Ge", "Ge", "Ge", "Si", "Ge", "Ge", "Ge", "Ge", "Si", "Ge"], "positions_A": [[0.0, 0.0, 0.716], [1.959, 0.0, 2.149], [1.959, 1.959, 3.582], [0.0, 1.959, 5.015], [0.0, 0.0, 6.448], [1.959, 0.0, 7.881], [1.959, 1.959, 9.314], [0.0, 1.959, 10.747], [0.0, 0.0, 12.18], [1.959, 0.0, 13.613], [1.959, 1.959, 15.046], [0.0, 1.959, 16.479], [0.0, 3.918, 0.716], [1.959, 3.918, 2.149], [1.959, 5.877, 3.582], [0.0, 5.877, 5.015], [0.0, 3.918, 6.448], [1.959, 3.918, 7.881], [1.959, 5.877, 9.314], [0.0, 5.877, 10.747], [0.0, 3.918, 12.18], [1.959, 3.918, 13.613], [1.959, 5.877, 15.046], [0.0, 5.877, 16.479], [3.918, 0.0, 0.716], [5.877, 0.0, 2.149], [5.877, 1.959, 3.582], [3.918, 1.959, 5.015], [3.918, 0.0, 6.448], [5.877, 0.0, 7.881], [5.877, 1.959, 9.314], [3.918, 1.959, 10.747], [3.918, 0.0, 12.18], [5.877, 0.0, 13.613], [5.877, 1.959, 15.046], [3.918, 1.959, 16.479], [3.918, 3.918, 0.716], [5.877, 3.918, 2.149], [5.877, 5.877, 3.582], [3.918, 5.877, 5.015], [3.918, 3.918, 6.448], [5.877, 3.918, 7.881], [5.877, 5.877, 9.314], [3.918, 5.877, 10.747], [3.918, 3.918, 12.18], [5.877, 3.918, 13.613], [5.877, 5.877, 15.046], [3.918, 5.877, 16.479], [7.805, 7.835, 17.932], [1.955, 0.026, 19.344], [1.949, 1.962, 20.747], [0.018, 1.96, 22.165], [7.835, 0.001, 23.54], [1.93, 7.832, 24.938], [1.951, 1.955, 26.375], [7.823, 1.957, 27.798], [7.835, 3.917, 17.913], [1.955, 3.89, 19.344], [1.95, 5.873, 20.746], [7.802, 5.878, 22.165], [7.808, 3.919, 23.557], [1.932, 3.922, 24.94], [1.952, 5.881, 26.375], [7.832, 5.878, 27.798], [3.95, 7.835, 17.933], [5.882, 7.811, 19.345], [5.886, 1.933, 20.72], [3.898, 1.961, 22.118], [3.917, 0.001, 23.541], [5.904, 0.005, 24.937], [5.885, 1.986, 26.343], [3.931, 1.957, 27.788], [3.919, 3.917, 17.914], [5.881, 3.945, 19.345], [5.887, 5.902, 20.721], [3.952, 5.878, 22.117], [3.948, 3.919, 23.557], [5.904, 3.915, 24.938], [5.886, 5.851, 26.344], [3.924, 5.878, 27.787], [7.805, 7.835, 29.236], [1.955, 0.026, 30.648], [1.949, 1.962, 32.051], [0.018, 1.96, 33.468], [7.835, 3.917, 29.217], [1.955, 3.89, 30.647], [1.95, 5.873, 32.05], [7.802, 5.878, 33.468], [3.95, 7.835, 29.236], [5.882, 7.811, 30.648], [5.886, 1.933, 32.023], [3.898, 1.961, 33.421], [3.919, 3.917, 29.217], [5.881, 3.945, 30.648], [5.887, 5.902, 32.024], [3.952, 5.878, 33.421]]}, "superlattice_after_relaxing": {"cell_A": [[7.836, 0.0, 0.0], [0.0, 7.836, 0.0], [0.0, 0.0, 34.151]], "symbols": ["Ge", "Ge", "Ge", "Ge", "Ge", "Ge", "Ge", "Ge", "Ge", "Ge", "Ge", "Ge", "Ge", "Ge", "Ge", "Ge", "Ge", "Ge", "Ge", "Ge", "Ge", "Ge", "Ge", "Ge", "Ge", "Ge", "Ge", "Ge", "Ge", "Ge", "Ge", "Ge", "Ge", "Ge", "Ge", "Ge", "Ge", "Ge", "Ge", "Ge", "Ge", "Ge", "Ge", "Ge", "Ge", "Ge", "Ge", "Ge", "Ge", "Ge", "Si", "Ge", "Si", "Ge", "Ge", "Ge", "Ge", "Ge", "Ge", "Ge", "Si", "Ge", "Ge", "Ge", "Ge", "Si", "Ge", "Ge", "Ge", "Ge", "Ge", "Ge", "Ge", "Ge", "Si", "Ge", "Ge", "Si", "Ge", "Ge", "Ge", "Ge", "Si", "Ge", "Ge", "Ge", "Ge", "Ge", "Ge", "Si", "Ge", "Ge", "Ge", "Ge", "Si", "Ge"], "positions_A": [[0.0, 0.001, 0.726], [1.961, -0.005, 2.154], [1.959, 1.961, 3.579], [0.002, 1.96, 5.018], [0.001, 0.0, 6.451], [1.959, -0.0, 7.885], [1.959, 1.959, 9.317], [0.0, 1.96, 10.752], [-0.0, -0.0, 12.185], [1.96, 0.001, 13.617], [1.961, 1.951, 15.063], [-0.01, 1.952, 16.483], [-0.006, 3.919, 0.715], [1.961, 3.924, 2.144], [1.959, 5.876, 3.588], [-0.001, 5.876, 5.018], [0.0, 3.918, 6.452], [1.959, 3.918, 7.885], [1.959, 5.877, 9.317], [0.001, 5.876, 10.752], [0.001, 3.918, 12.188], [1.96, 3.916, 13.628], [1.961, 5.884, 15.054], [0.002, 5.883, 16.483], [3.918, 0.001, 0.723], [5.875, 0.006, 2.155], [5.877, 1.96, 3.591], [3.916, 1.96, 5.019], [3.917, 0.0, 6.451], [5.877, 0.0, 7.884], [5.877, 1.96, 9.318], [3.918, 1.96, 10.75], [3.918, -0.0, 12.183], [5.876, -0.002, 13.617], [5.875, 1.957, 15.046], [3.927, 1.952, 16.492], [3.924, 3.919, 0.712], [5.875, 3.913, 2.153], [5.877, 5.877, 3.582], [3.919, 5.876, 5.019], [3.918, 3.918, 6.453], [5.877, 3.918, 7.885], [5.877, 5.876, 9.318], [3.917, 5.876, 10.75], [3.917, 3.918, 12.187], [5.876, 3.919, 13.619], [5.875, 5.878, 15.055], [3.916, 5.883, 16.492], [7.811, 7.835, 17.929], [1.952, 0.027, 19.351], [1.946, 1.964, 20.747], [0.017, 1.961, 22.164], [7.835, 0.0, 23.537], [1.93, 7.832, 24.934], [1.951, 1.955, 26.372], [7.822, 1.958, 27.797], [7.836, 3.917, 17.9], [1.951, 3.89, 19.34], [1.947, 5.871, 20.746], [7.8, 5.877, 22.164], [7.807, 3.918, 23.556], [1.932, 3.922, 24.936], [1.951, 5.881, 26.372], [7.831, 5.877, 27.797], [3.943, 7.835, 17.943], [5.884, 7.81, 19.34], [5.888, 1.933, 20.715], [3.899, 1.962, 22.113], [3.918, 0.001, 23.536], [5.905, 0.004, 24.934], [5.887, 1.987, 26.339], [3.933, 1.958, 27.781], [3.918, 3.917, 17.913], [5.884, 3.945, 19.338], [5.888, 5.902, 20.716], [3.953, 5.876, 22.113], [3.949, 3.919, 23.554], [5.904, 3.914, 24.934], [5.887, 5.85, 26.339], [3.925, 5.877, 27.781], [7.803, 7.835, 29.233], [1.96, 0.026, 30.634], [1.96, 1.955, 32.04], [0.023, 1.955, 33.435], [7.836, 3.917, 29.219], [1.96, 3.89, 30.646], [1.96, 5.88, 32.04], [7.805, 5.883, 33.436], [3.952, 7.835, 29.225], [5.877, 7.811, 30.643], [5.876, 1.932, 32.019], [3.896, 1.954, 33.434], [3.919, 3.917, 29.211], [5.877, 3.945, 30.646], [5.876, 5.904, 32.021], [3.949, 5.884, 33.434]]}, "run_times": ["r²SCAN+rVV10 relaxation of a strained layer in VASP, 2 runs (4 to 32 atoms): 169 to 4,463 s each on 16 vCPUs (AMD EPYC, Intel Xeon).", "r²SCAN and HSE06 levels of a strained layer in VASP, 2 runs (4 to 32 atoms): 235 to 2,096 s each on 16 vCPUs (AMD EPYC).", "r²SCAN levels of a strained layer, without and with spin–orbit coupling, in VASP, 2 runs (4 to 32 atoms): 37 to 582 s each on 16 vCPUs (AMD EPYC).", "r²SCAN relaxation of the superlattice in VASP (96 atoms): 916 s on 60 vCPUs (AMD EPYC)."]}